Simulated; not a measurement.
{"series": "Core levels after adsorption of the dimethylaminosilanes on bare TiN(100)", "what_changes": "the number of amino groups", "about": "These values are gathered from the members' own records, and the series may have further members that aren't given here. A pair of members is compared in the methods that have both. The methods disagree on it if two put it in opposite orders, each by more than any stated margin, and it's otherwise too close to tell if one is within that margin. Signs are counted likewise. A percentage is null where the mean size is within the margin. Agreement between methods doesn't show that they're right.", "quantities": [{"quantity": "Si 2p3/2 binding energy from the Fermi level, in eV", "methods_and_checks": ["Plane-wave PAW DFT in VASP 6.6.1, as the difference of total energies with and without a core hole, corrected on a surface for the hole's periodic images. Each functional takes the same structure, which r²SCAN+rVV10 in our DFT code relaxed, mostly from a learned potential's proposal. Each element's binding energies are tied to one measured line, so the functionals' agreement on their size shows little, and it's their changes between members that test them. The runs have a frozen core, and on our test molecules r²SCAN's 2p shifts of Al, Si, P and S were on average 6 to 7% larger than all-electron PySCF's, by up to 0.6 eV, and some metals' were off by as large a share or more. A small shift whose initial- and final-state parts nearly cancel can be off by a larger one. A member with unlike atoms of an element gives the sort that its note names. Unless the quantity names an element, that atom can be of another element from one member to the next, as the one that binds comes first. Outside metals each face has its own zero, its vacuum level, so a change of binding energy between faces includes that of their potentials, and spectra wouldn't show it as it stands. Members can differ in their site and coverage, and their own records have the known errors."], "members": [{"member": "SiH4", "note": "2p3/2 of Si in SiH4, bonded to 4 H, and to N of the surface; its sort is unchecked against measurements", "r²SCAN": 101.47, "RPBE": 101.36, "PBEsol": 101.28}, {"member": "SiH3(NMe2)", "note": "2p3/2 of Si in SiH3(NMe2), bonded to 3 H and N, and to N of the surface; its sort is unchecked against measurements", "r²SCAN": 101.68, "RPBE": 101.56, "PBEsol": 101.48}, {"member": "SiH(NMe2)3", "note": "2p3/2 of Si in SiH(NMe2)3, bonded to H and 3 N, and to N of the surface; its own record has a doubt; its sort is unchecked against measurements. With a hole in every cell the work function is under 2 eV, so the species probably draws too many electrons.", "r²SCAN": 102.33, "RPBE": 102.17, "PBEsol": 102.07}], "agreement": {"margin": 0.1, "all methods": {"on_each_member's_sign": {"agree": 3, "disagree": 0}, "on_each_pair's_order": {"agree": 3, "disagree": 0}}, "RPBE against r²SCAN": {"on_each_member's_sign": {"agree": 3, "disagree": 0}, "on_each_pair's_order": {"agree": 3, "disagree": 0}, "mean_difference": -0.13, "mean_absolute_difference_as_percent_of_the_mean_size": 0.1, "mean_absolute_difference_in_changes_between_members_as_percent_of_their_mean_size": 5.8}, "PBEsol against r²SCAN": {"on_each_member's_sign": {"agree": 3, "disagree": 0}, "on_each_pair's_order": {"agree": 3, "disagree": 0}, "mean_difference": -0.217, "mean_absolute_difference_as_percent_of_the_mean_size": 0.2, "mean_absolute_difference_in_changes_between_members_as_percent_of_their_mean_size": 8.1}}}, {"quantity": "shift of the named atom's line from the free molecule's, in eV", "methods_and_checks": ["Plane-wave PAW DFT in VASP 6.6.1, as the difference of total energies with and without a core hole, corrected on a surface for the hole's periodic images. Each functional takes the same structure, which r²SCAN+rVV10 in our DFT code relaxed, mostly from a learned potential's proposal. Each element's binding energies are tied to one measured line, so the functionals' agreement on their size shows little, and it's their changes between members that test them. The runs have a frozen core, and on our test molecules r²SCAN's 2p shifts of Al, Si, P and S were on average 6 to 7% larger than all-electron PySCF's, by up to 0.6 eV, and some metals' were off by as large a share or more. A small shift whose initial- and final-state parts nearly cancel can be off by a larger one. A member with unlike atoms of an element gives the sort that its note names. Unless the quantity names an element, that atom can be of another element from one member to the next, as the one that binds comes first. Outside metals each face has its own zero, its vacuum level, so a change of binding energy between faces includes that of their potentials, and spectra wouldn't show it as it stands. Members can differ in their site and coverage, and their own records have the known errors."], "members": [{"member": "SiH4", "note": "2p3/2 of Si in SiH4, bonded to 4 H, and to N of the surface; counted from free SiH4's Si bonded to 4 H; its sort is unchecked against measurements", "r²SCAN": -2.92, "RPBE": -3.12, "PBEsol": -2.91}, {"member": "SiH3(NMe2)", "note": "2p3/2 of Si in SiH3(NMe2), bonded to 3 H and N, and to N of the surface; counted from free SiH3(NMe2)'s Si bonded to 3 H and N; its sort is unchecked against measurements", "r²SCAN": -2.32, "RPBE": -2.48, "PBEsol": -2.3}, {"member": "SiH(NMe2)3", "note": "2p3/2 of Si in SiH(NMe2)3, bonded to H and 3 N, and to N of the surface; counted from free SiH(NMe2)3's Si bonded to H and 3 N; its own record has a doubt; its sort is unchecked against measurements. With a hole in every cell the work function is under 2 eV, so the species probably draws too many electrons.", "r²SCAN": -1.12, "RPBE": -1.27, "PBEsol": -1.11}], "agreement": {"margin": 0.1, "all methods": {"on_each_member's_sign": {"agree": 3, "disagree": 0}, "on_each_pair's_order": {"agree": 3, "disagree": 0}}, "RPBE against r²SCAN": {"on_each_member's_sign": {"agree": 3, "disagree": 0}, "on_each_pair's_order": {"agree": 3, "disagree": 0}, "mean_difference": -0.17, "mean_absolute_difference_as_percent_of_the_mean_size": 8.0, "mean_absolute_difference_in_changes_between_members_as_percent_of_their_mean_size": 2.8}, "PBEsol against r²SCAN": {"on_each_member's_sign": {"agree": 3, "disagree": 0}, "on_each_pair's_order": {"agree": 3, "disagree": 0}, "mean_difference": 0.0133, "mean_absolute_difference_as_percent_of_the_mean_size": 0.6, "mean_absolute_difference_in_changes_between_members_as_percent_of_their_mean_size": 0.6}}}, {"quantity": "shift from the substrate's own line, of a surface atom that the species has changed, in eV", "methods_and_checks": ["Plane-wave PAW DFT in VASP 6.6.1, as the difference of total energies with and without a core hole, corrected on a surface for the hole's periodic images. Each functional takes the same structure, which r²SCAN+rVV10 in our DFT code relaxed, mostly from a learned potential's proposal. Each element's binding energies are tied to one measured line, so the functionals' agreement on their size shows little, and it's their changes between members that test them. The runs have a frozen core, and on our test molecules r²SCAN's 2p shifts of Al, Si, P and S were on average 6 to 7% larger than all-electron PySCF's, by up to 0.6 eV, and some metals' were off by as large a share or more. A small shift whose initial- and final-state parts nearly cancel can be off by a larger one. A member with unlike atoms of an element gives the sort that its note names. Unless the quantity names an element, that atom can be of another element from one member to the next, as the one that binds comes first. Outside metals each face has its own zero, its vacuum level, so a change of binding energy between faces includes that of their potentials, and spectra wouldn't show it as it stands. Members can differ in their site and coverage, and their own records have the known errors."], "members": [{"member": "SiH4", "note": "1s of surface N bonded to 5 Ti, and to Si of the species; its sort is unchecked against measurements", "r²SCAN": 0.3, "RPBE": 0.26, "PBEsol": 0.24}, {"member": "SiH3(NMe2)", "note": "2p3/2 of surface Ti bonded to 5 N, and to N of the species; its sort is unchecked against measurements", "r²SCAN": 0.03, "RPBE": 0.01, "PBEsol": 0.01}, {"member": "SiH(NMe2)3", "note": "2p3/2 of surface Ti bonded to 5 N, and to N of the species; its sort is unchecked against measurements", "r²SCAN": 0.02, "RPBE": -0.01, "PBEsol": -0.01}], "agreement": {"margin": 0.1, "all methods": {"on_each_member's_sign": {"agree": 1, "disagree": 0, "too_close_to_tell": 2}, "on_each_pair's_order": {"agree": 2, "disagree": 0, "too_close_to_tell": 1}}, "RPBE against r²SCAN": {"on_each_member's_sign": {"agree": 1, "disagree": 0, "too_close_to_tell": 2}, "on_each_pair's_order": {"agree": 2, "disagree": 0, "too_close_to_tell": 1}, "mean_difference": -0.03, "mean_absolute_difference_as_percent_of_the_mean_size": 25.7, "mean_absolute_difference_in_changes_between_members_as_percent_of_their_mean_size": 7.1}, "PBEsol against r²SCAN": {"on_each_member's_sign": {"agree": 1, "disagree": 0, "too_close_to_tell": 2}, "on_each_pair's_order": {"agree": 2, "disagree": 0, "too_close_to_tell": 1}, "mean_difference": -0.0367, "mean_absolute_difference_as_percent_of_the_mean_size": 31.4, "mean_absolute_difference_in_changes_between_members_as_percent_of_their_mean_size": 14.3}}}, {"quantity": "N 1s binding energy from the Fermi level, in eV", "methods_and_checks": ["Plane-wave PAW DFT in VASP 6.6.1, as the difference of total energies with and without a core hole, corrected on a surface for the hole's periodic images. Each functional takes the same structure, which r²SCAN+rVV10 in our DFT code relaxed, mostly from a learned potential's proposal. Each element's binding energies are tied to one measured line, so the functionals' agreement on their size shows little, and it's their changes between members that test them. The runs have a frozen core, and on our test molecules r²SCAN's 2p shifts of Al, Si, P and S were on average 6 to 7% larger than all-electron PySCF's, by up to 0.6 eV, and some metals' were off by as large a share or more. A small shift whose initial- and final-state parts nearly cancel can be off by a larger one. A member with unlike atoms of an element gives the sort that its note names. Unless the quantity names an element, that atom can be of another element from one member to the next, as the one that binds comes first. Outside metals each face has its own zero, its vacuum level, so a change of binding energy between faces includes that of their potentials, and spectra wouldn't show it as it stands. Members can differ in their site and coverage, and their own records have the known errors."], "members": [{"member": "SiH3(NMe2)", "note": "1s of N in SiH3(NMe2), bonded to 2 C and Si, and to Ti of the surface; its own record has a doubt; its sort is unchecked against measurements. With a hole in every cell the work function is under 2 eV, so the species probably draws too many electrons.", "r²SCAN": 399.85, "RPBE": 399.76, "PBEsol": 399.84}, {"member": "SiH(NMe2)3", "note": "1s of N in SiH(NMe2)3, bonded to 2 C and Si, and to Ti of the surface; its own record has a doubt; its sort is unchecked against measurements. With a hole in every cell the work function is under 2 eV, so the species probably draws too many electrons.", "r²SCAN": 399.56, "RPBE": 399.48, "PBEsol": 399.56}], "agreement": {"margin": 0.1, "all methods": {"on_each_member's_sign": {"agree": 2, "disagree": 0}, "on_each_pair's_order": {"agree": 1, "disagree": 0}}, "RPBE against r²SCAN": {"on_each_member's_sign": {"agree": 2, "disagree": 0}, "on_each_pair's_order": {"agree": 1, "disagree": 0}, "mean_difference": -0.085, "mean_absolute_difference_as_percent_of_the_mean_size": 0.0, "mean_absolute_difference_in_changes_between_members_as_percent_of_their_mean_size": 3.4}, "PBEsol against r²SCAN": {"on_each_member's_sign": {"agree": 2, "disagree": 0}, "on_each_pair's_order": {"agree": 1, "disagree": 0}, "mean_difference": -0.005, "mean_absolute_difference_as_percent_of_the_mean_size": 0.0, "mean_absolute_difference_in_changes_between_members_as_percent_of_their_mean_size": 3.4}}}, {"quantity": "C 1s binding energy from the Fermi level, in eV", "methods_and_checks": ["Plane-wave PAW DFT in VASP 6.6.1, as the difference of total energies with and without a core hole, corrected on a surface for the hole's periodic images. Each functional takes the same structure, which r²SCAN+rVV10 in our DFT code relaxed, mostly from a learned potential's proposal. Each element's binding energies are tied to one measured line, so the functionals' agreement on their size shows little, and it's their changes between members that test them. The runs have a frozen core, and on our test molecules r²SCAN's 2p shifts of Al, Si, P and S were on average 6 to 7% larger than all-electron PySCF's, by up to 0.6 eV, and some metals' were off by as large a share or more. A small shift whose initial- and final-state parts nearly cancel can be off by a larger one. A member with unlike atoms of an element gives the sort that its note names. Unless the quantity names an element, that atom can be of another element from one member to the next, as the one that binds comes first. Outside metals each face has its own zero, its vacuum level, so a change of binding energy between faces includes that of their potentials, and spectra wouldn't show it as it stands. Members can differ in their site and coverage, and their own records have the known errors."], "members": [{"member": "SiH3(NMe2)", "note": "1s of C in SiH3(NMe2), bonded to 3 H and N; its own record has a doubt; its sort is unchecked against measurements. With a hole in every cell the work function is under 2 eV, so the species probably draws too many electrons.", "r²SCAN": 286.73, "RPBE": 286.61, "PBEsol": 286.53}, {"member": "SiH(NMe2)3", "note": "1s of C in SiH(NMe2)3, bonded to 3 H and N; its own record has a doubt; its sort is unchecked against measurements. With a hole in every cell the work function is under 2 eV, so the species probably draws too many electrons.", "r²SCAN": 286.65, "RPBE": 286.52, "PBEsol": 286.44}], "agreement": {"margin": 0.1, "all methods": {"on_each_member's_sign": {"agree": 2, "disagree": 0}, "on_each_pair's_order": {"agree": 0, "disagree": 0, "too_close_to_tell": 1}}, "RPBE against r²SCAN": {"on_each_member's_sign": {"agree": 2, "disagree": 0}, "on_each_pair's_order": {"agree": 0, "disagree": 0, "too_close_to_tell": 1}, "mean_difference": -0.125, "mean_absolute_difference_as_percent_of_the_mean_size": 0.0, "mean_absolute_difference_in_changes_between_members_as_percent_of_their_mean_size": null}, "PBEsol against r²SCAN": {"on_each_member's_sign": {"agree": 2, "disagree": 0}, "on_each_pair's_order": {"agree": 0, "disagree": 0, "too_close_to_tell": 1}, "mean_difference": -0.205, "mean_absolute_difference_as_percent_of_the_mean_size": 0.1, "mean_absolute_difference_in_changes_between_members_as_percent_of_their_mean_size": null}}}]}